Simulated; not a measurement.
{"formula": "Ag2CO3", "space_group": "P2_1/m", "property": "point defect", "of": {"defect": "Cl on O's site", "site": ["O", "2e", 0.9721, 0.25, 0.9607]}, "method": {"name": "r²SCAN supercell at one k-point, searched from several starting structures in PBEsol, relaxed in VASP, given its energies by single points in our DFT code, corrected for its size, and set against HSE06's band edges", "program": "VASP 6.6.1 for the supercells' structures, with our DFT code for their energies, our DFT code for the band edges and the permittivity, and pydefect 0.10.1 for the correction", "known_error": "Twenty donors' levels were 0.15 eV from measured ones on average, but the seven deeper than 0.1 eV were 0.4 off and the worst 1.4; formation energies were 0.5 eV off for Schottky and Frenkel pairs, nearly all in halides, and a like calculation of neutral oxygen vacancies was 0.8 eV off. All those tests but the oxygen vacancies' had VASP's energies for the supercells, and not our DFT code's. The cells weren't relaxed again in our DFT code, which would usually change the energies only slightly."}, "notes": ["Only the nearest neighbours are listed, so longer bonds may be left out.", "The remaining notes are on the crystal's structure and ground state.", "r²SCAN puts Cu's and Ag's filled d levels too high, so such a compound's gap is typically 0.8 to 1.5 eV too narrow, and can close."], "caution": "Some of these results are doubtful; see the notes after them.", "values": {"host_band_gap_eV": 1.88, "stable_charges": [1, 0], "further_charges_may_be_stable": true, "transition_levels": [{"charges": "+1/0", "above_valence_band_eV": 1.81, "below_conduction_band_eV": 0.07, "kind": "shallow donor"}], "formation_energy_with_fermi_level_at_valence_band_top_eV": {"+1": 1.34, "0": 3.15, "-1": 5.31}, "formation_energy_with_fermi_level_in_mid_gap_eV": 2.28, "growth_for_these_energies": {"chemical_potentials_from_elements_at_0_K_eV": {"Cl": -1.28, "O": -1.0}, "in_equilibrium_with": ["elemental Ag", "solid AgCl from the Materials Project", "solid CO₂ from the Materials Project"]}}, "structure": {"cell": {"a": 3.182, "b": 9.643, "c": 4.901, "beta": 93.57}, "sites": [["Ag", "4f", 0.2359, 0.0716, 0.2007], ["C", "2e", 0.7958, 0.25, 0.715], ["O", "2e", 0.9721, 0.25, 0.9607], ["O", "4f", 0.2915, 0.6348, 0.4066]], "relaxed_in": "r²SCAN", "starting_structure": "a measured one from the Crystallography Open Database"}, "ground_state": {"method": "r²SCAN", "program": "our DFT code", "energy_above_hull_meV_per_atom": 0, "magnetic_order": "none"}, "notes_on_the_results": {"notes": ["Charges from +1 to −1 were calculated, in a supercell of 72 atoms whose images lie 9.8 Å apart. There, at one mean-value k-point, away from Γ, VASP relaxed eleven defect structures with PBEsol, and then, with r²SCAN, the best at each charge that the defect held. A relaxation stops, often at its first step in the second functional, once it is predicted to gain under 4 meV more in the first or 8 meV in the second, and that gain is counted. One that runs out of steps may have up to 50 meV left. The size correction (after Kumagai and Oba) uses a static permittivity taken as 8.9 to 16.7 by axis. In our DFT code's perturbation theory with r²SCAN a polar vibration is too near zero in frequency to fix the permittivity, and that vibration is taken as real and very soft. Of two sites it is on the one that is lowest at a charge of +1, by 0.21 eV in PBEsol. Its other charges were started only there, and on another site its levels may differ.", "Aligned by the mean electrostatic potential, HSE06's valence-band top lies 0.78 eV below r²SCAN's, and its conduction-band bottom 0.30 eV above r²SCAN's, whose gap is 0.80 eV with the supercell's settings. Unless it is said below, a deep level stays put while those edges move, so its depth changes by that edge's shift.", "The formation energies and levels are from single points in our DFT code with r²SCAN, at the same k-point, on the structures that VASP relaxed: the perfect cell's and the defect's at charges of +1, 0 and −1. The elements' energies are our DFT code's too, as the chemical potentials are. The structures, the spins, the orbitals that decide which states count and the band masses are VASP's. So are r²SCAN's own gap and band edges above.", "The level (+1/0) is shallow: no deeper state of its electron was found by a search that began in PBEsol, and a hydrogen-like model with a calculated band mass of 0.74 free-electron masses binds it by roughly 0.072 eV. No negative state was found to be stable in the gap (though the crossing (+1/−1) lies only 0.11 eV inside the conduction band).", "At a charge of +1, it has 2 Ag at 2.36 Å, 1 C at 2.35 Å and 2 O at 2.82 Å, where O had 1 C at 1.30 Å, 2 Ag at 2.22 Å and 2 O at 2.23 Å, and lies 0.3 Å off the site, and one C atom has moved 0.8 Å away from the defect's site.", "At a charge of −1 it or the atoms near it can rearrange, but the best such structure that was found misses being stable by 0.28 eV where it comes nearest: it has 4 Ag at 2.40 to 2.86 Å and 1 C at 2.68 Å, where O had 1 C at 1.30 Å and 2 Ag at 2.22 Å, and lies 0.4 Å off the site, and one C atom has moved 1.1 Å away from the defect's site.", "By these energies the crystal can't form from O₂ at 1000 K and 1 bar (−1.10 eV for O), so the growth that needs the least of that gas is taken, whether or not it is the best.", "At a charge of −1 the extra electrons spread widely from each of the search's usual starting structures that settled in PBEsol, whose conduction band lies too low. So three distorted starting structures were relaxed again at a k-point where that band lies 0.47 eV higher. None gave a settled structure with those electrons localised in the gap. A DX centre isn't ruled out.", "The supercell's shape and volume were held, and the strain around this Cl reaches its images, so the formation energies may be too high or too low."]}, "run_times": {"this_property": ["Our DFT code, r²SCAN single point (12 atoms, 56 k-points): 8 s on 4 vCPUs (Intel Xeon 6975P-C).", "Our DFT code, HSE06 single point with band energies (12 atoms, 108 k-points, bands at 5 k-points): 65 s on 16 vCPUs (AMD EPYC).", "Our DFT code, r²SCAN single point with band energies (12 atoms, 135 k-points, bands at 4 k-points): 7 s on 4 vCPUs (Intel Xeon).", "Our DFT code, r²SCAN DFPT Γ-point phonons, permittivity and Born charges with their ground state (12 atoms, 96 k-points, further k-points of its own for the field's response): 5.8 min on 4 vCPUs (Intel Xeon Platinum 8375C).", "Our DFT code, r²SCAN DFPT Γ-point phonons with their ground state (12 atoms, 432 k-points): 5 s on one H100 GPU.", "pydefect, finite-size charge corrections, 10 runs: 2 to 3 s each on 4 vCPUs (AMD EPYC), summing to 24 s.", "Our DFT code, r²SCAN single point, 4 runs (72 atoms, 1 k-point): from 21 s to 44 s (spin-polarised) on 4 vCPUs (Intel Xeon), summing to 1.9 min.", "Its runs, timed or not, include those on the perfect crystal, and any on an element, but not those behind its hull of competing phases."]}}